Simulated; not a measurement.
{"formula": "Nb3Co8Zn", "space_group": "R3m", "property": "plasma frequency and Fermi velocity", "method": {"name": "r²SCAN", "program": "The DFT code and BoltzTraP2 26.3.1", "known_error": "In our tests on 28 metals, its plasma frequencies missed the measured ones by 13% in the median and were mostly too high, most of all in the magnets Fe and FeSn, at 1.7 and 2.6 times the measured."}, "notes": ["BoltzTraP2 interpolated the bands from 396 irreducible k-points. The sums over the Fermi surface are at 300 K, without spin–orbit coupling. The plasma frequency is Drude's, unscreened. All electrons are taken to have one mean free path λ, which isn't calculated. Correlations that make electrons heavier are left out.", "These are the figures of the magnetic order that is given, and can change much with that order.", "The remaining notes are on the crystal's structure and ground state.", "r²SCAN puts the magnetic metals Cr, Fe and Co too low in energy beside many of their compounds, so one that has been made can seem unstable, most of all where that element is among its competing phases.", "r²SCAN can give a metal moments that are too large, or that the real one lacks, and can choose the wrong order."], "values": {"plasma_frequency_eV": 2.39, "rms_fermi_velocity_1e5_m_per_s": 1.52, "resistivity_times_mean_free_path_1e-16_ohm_m2": 14.8, "lowest_plasma_frequency_eV": 2.05, "highest_plasma_frequency_eV": 2.55, "resistivity_times_mean_free_path_along_best_axis_1e-16_ohm_m2": 13.2, "resistivity_times_mean_free_path_along_worst_axis_1e-16_ohm_m2": 19.5, "spin_polarisation_of_current_percent": 16}, "structure": {"cell": {"a": 4.757, "c": 23.328}, "sites": [["Nb", "3a", 0, 0, 0], ["Nb", "3a", 0, 0, 0.1251], ["Nb", "3a", 0, 0, 0.5026], ["Co", "3a", 0, 0, 0.3137], ["Co", "3a", 0, 0, 0.8136], ["Co", "9b", 0.1673, 0.8327, 0.3958], ["Co", "9b", 0.1658, 0.8342, 0.8976], ["Zn", "3a", 0, 0, 0.6271]], "relaxed_in": "r²SCAN", "starting_structure": "a calculated one from the Alexandria database"}, "ground_state": {"method": "r²SCAN", "program": "dft", "energy_above_hull_meV_per_atom": 53, "magnetic_order": "ferromagnetic"}, "notes_on_the_results": {"notes": ["The plasma frequency is 2.55 eV in the ab plane and 2.05 along c, with a root mean square of 2.39.", "The resistivity times λ is 13.2 × 10⁻¹⁶ Ω m² in the ab plane and 19.5 along c, with a harmonic mean of 14.8.", "The mean plasma frequency is 1.82 eV for the majority spin and 1.55 eV for the minority spin, which add in squares. In these sums the two spins have 0.43 and 0.77 states per eV and atom, with root-mean-square velocities of 1.95 and 1.23 × 10⁵ m/s. With one relaxation time, the current's spin polarisation is 16%, in favour of the majority spin."]}, "run_times": {"this_property": ["r²SCAN single point with band energies, 6 runs (12 atoms, 784 k-points, spin-polarised): from 23 s (bands at 58 k-points) to 74 s (bands at 320 k-points) on 16 vCPUs (AMD EPYC), summing to 5.0 min.", "BoltzTraP2, band interpolation and Boltzmann transport, 3 runs (12 atoms, 20 bands): from 7 s (58 irreducible k-points) to 9 s (144 irreducible k-points) on 4 vCPUs (Intel Xeon), summing to 24 s.", "Together these used 82 vCPU-minutes."]}}